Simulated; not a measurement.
{"property": "adsorption energy", "adsorbate": "aniline", "adsorbate_name": "aniline", "adsorbate_formula": "C6H7N", "surface": "bare α-MoO₃(010)", "series": ["Adsorption of ammonia and the primary amines, RNH2, on bare α-MoO₃(010), changing the group R", "Adsorption of substituted benzenes on bare α-MoO₃(010), changing the substituent", "Adsorption of aniline on bare oxides, changing the oxide"], "definition": "The energy of the slab with one adsorbate, less those of the relaxed clean slab and the free adsorbate, so that a negative one means binding. It has no zero-point, thermal or spin–orbit term.", "method": "Plane-wave PAW DFT, with a dipole correction and Gaussian smearing of 0.01 eV, extrapolated to none. r²SCAN+rVV10 relaxed the slabs at a cutoff of 570 eV with a shifted 2×2 mesh. rev-vdW-DF2, RPBE-D3 and HSE06-D3 are self-consistent single points on those structures, at 510 eV. D3 is the dftd3 library's, with zero damping for RPBE and Becke–Johnson damping for HSE06. The free adsorbate is in a box, at Γ, relaxed from a conformer that the learned potential OrbMol chose. The DFT code's cutoffs are the middle of a smooth edge, and its single points have its search for lower electronic states. Its runs with the adsorbate are spin-polarised, with a free moment. This state may have a partly filled band, so it and the clean slab also had single points with a shifted 4×4 mesh. Those move its energy in r²SCAN+rVV10 only by 0.04 eV (6% of the first value), and the first mesh's values are kept.", "slab": "The slab was cut from the bulk crystal, with one double layer of octahedra, of which the lower Mo and two in three of their O are held. Its cell has 54 O and 18 Mo, and one adsorbate on one side, which is 0.77 per nm².", "search": "The learned potential PET-MAD with D3 and another learned potential proposed poses from 240 starts and 64 further moves. DFT took a few steps in 10 trials, and went on to relax 4. The search was for the whole molecule, and didn't look for its reactions, whose products may lie much lower. Starts were put in contact, so a barrier may lie between the gas and a structure here.", "known_errors": "Against 25 measured energies of small molecules on bare MgO, TiO₂ and ZnO, r²SCAN+rVV10 passed our check. It missed them by 0.12 eV on average (20% of their mean), always binding too strongly, and changes between like cases by 0.08 eV (23%). The other methods' errors in the energies were 9% in rev-vdW-DF2, 17% in RPBE-D3, 24% in HSE06-D3 and 19% in ωB97M-V. In 76 adsorptions of molecules on silicon and, less often, its oxide and nitride, mostly weak ones, the mean differences from our values corrected to CCSD(T) were 8% (0.05 eV) for r²SCAN+rVV10, 10% for rev-vdW-DF2, 12% for ωB97M-V, 15% for RPBE-D3 and 17% for HSE06-D3. In 70 random cases, two searches that were at least as thorough as this one differed by over 0.05 eV in five (by up to 1.2 eV, or about 50%), and in a sixth only one of them found a minimum with the molecule whole. So a lower structure is missed in a few per cent or more. In 25 cases, 1.3 to 2 times the area moved the energy by 0.02 eV on average (1%), and 0.19 at most. In 27 cases on nine crystalline faces, a slab half as thick again moved it by 0.01 eV on average (1%) and 0.08 at most, but on rutile TiO₂(110) the thickness moved it by up to 0.3 eV (12%).", "notes": ["The face's indices are those of the setting Pbnm. The slab is one sheet, which is too thin for a step that removes Mo."], "doubts": ["Some of these results are doubtful; see the notes after them."], "adsorption_energy_eV": {"r²SCAN+rVV10": -0.76, "rev-vdW-DF2": -0.76, "RPBE-D3": -0.71, "HSE06-D3": -0.5}, "agreement": "The 4 functionals agree on the sign. They span 0.26 eV, or 34% of r²SCAN+rVV10's value.", "log10_of_the_desorption_rate_per_s": {"about": "Only an estimate, which takes the binding energy for the barrier. Its prefactor of 1e16 per second is assumed, and could be off by two or three powers of ten. Each 0.1 eV of error in the energy is about another, and r²SCAN+rVV10 mostly binds too strongly, so the true rate is probably higher, and may lie outside the range. A reaction may come first.", "150 °C": {"r²SCAN+rVV10": 7, "range_over_the_functionals": [7, 10]}, "300 °C": {"r²SCAN+rVV10": 9, "range_over_the_functionals": [9, 12]}}, "in_r²SCAN+rVV10": {"geometry": {"about": "A bond here is a distance within 0.4 Å of the sum of two covalent radii, or 0.3 Å with H.", "binding": "No atom of it is within bonding distance of the surface. It donates 1 hydrogen bond.", "hydrogen_bonds_ang": [{"adsorbate N–H···O": 2.28}], "height_of_its_lowest_N_over_the_outermost_O_ang": 1.72, "its_most_changed_bonds_free_and_adsorbed_ang": {"C–N": [[1.39, 1.347]], "C–C": [[1.399, 1.415], [1.399, 1.415], [1.386, 1.376], [1.386, 1.376]]}, "largest_move_in_the_slab_but_for_H_ang": {"O": 0.11}, "shortest_distance_to_its_periodic_images_ang": 6.16}, "parts_of_the_energy_eV": {"straining_the_slab": 0.07, "straining_the_adsorbate": 0.07, "between_its_periodic_images_without_the_slab": 0.0, "joining_the_two_in_those_shapes": -0.9}, "rVV10's_term_within_the_whole_eV": -0.29, "bader_charges_e": {"net_on_the_adsorbate's_atoms": 0.54, "at_its_closest_bonds_before_and_after": {"adsorbate H (which had bonds to 1 N)": [0.39, 0.46], "surface O (which had bonds to 1 Mo)": [-0.7, -0.79]}}, "dipole_of_the_free_adsorbate_debye": 1.7, "shift_of_the_vacuum_level_on_adsorption_eV": -1.2, "moments_muB": {"free_adsorbate": 0.0, "clean_slab": 0.0, "slab_with_the_adsorbate": 0.0, "of_which_on_the_adsorbate_by_hirshfeld": -0.52, "largest_on_an_atom_of_the_slab": {"Mo": 0.06}}, "structure": {"about": "In Å, from the slab's nearest atom, with z along the outward normal.", "cell_ang": [[11.036, 0.0, 0.0], [0.0, 11.71, 0.0], [0.0, 0.0, 27.0]], "adsorbate": ["N 1.62 1.99 1.71", "C 2.55 1.16 2.22", "C 3.87 1.62 2.45", "C 4.82 0.75 2.92", "C 4.50 -0.58 3.18", "C 3.20 -1.04 2.98", "C 2.22 -0.19 2.51", "H 0.72 1.63 1.42", "H 1.86 2.92 1.40", "H 4.11 2.65 2.22", "H 5.84 1.10 3.06", "H 5.27 -1.27 3.52", "H 2.95 -2.08 3.18", "H 1.22 -0.54 2.32"], "nearest_atoms_of_the_slab": ["O 0.00 0.00 0.00", "O 3.61 3.88 0.00", "O 0.05 3.82 -0.02", "O 3.76 -0.11 -0.04", "O 0.01 1.85 -1.91", "Mo 0.01 0.11 -1.68", "O 7.35 -0.04 -0.01", "Mo 3.68 4.01 -1.67", "O 1.84 3.75 -2.24", "O 3.67 -3.93 -0.02", "Mo 0.00 4.01 -1.69", "O 3.68 1.86 -1.85"]}}, "orbital_levels_from_the_vacuum_eV": {"about": "A thin slab's edges differ from a thick crystal's, and may be those of either face. An empty level within 1.2 eV of the vacuum is left out.", "r²SCAN+rVV10": {"clean_slab_over_the_whole_zone": {"highest_filled": -8.9, "lowest_empty": -6.58}, "free_adsorbate": {"highest_filled": -5.13}, "clean_slab_on_the_mesh": {"highest_filled": -9.01, "lowest_empty": -6.4}, "with_the_adsorbate_on_the_mesh": {"highest_filled": -5.38, "lowest_empty": -5.35, "shares_of_those_on_the_adsorbate": [0.45, 0.52]}}, "HSE06": {"clean_slab_over_the_whole_zone": {"highest_filled": -9.62, "lowest_empty": -6.35}, "free_adsorbate": {"highest_filled": -5.62}, "clean_slab_on_the_mesh": {"highest_filled": -9.74, "lowest_empty": -6.15}, "with_the_adsorbate_on_the_mesh": {"highest_filled": -5.45, "lowest_empty": -5.34, "shares_of_those_on_the_adsorbate": [0.5, 0.47]}}}, "notes_on_the_results": {"doubts": ["With the adsorbate the slab has little or no gap in r²SCAN+rVV10, so the energy may depend more than usual on the cell, the mesh and the functional."]}, "runs_below": "They are those on the slab with its adsorbate, and any that ran out of memory. The references' had like inputs, and are left out with their warnings. The first steps were stopped after six on purpose, which the DFT code can call a failure.", "run_times": ["relaxations with a learned potential, and not DFT (86 atoms): 41 s on one shared H100.", "search for poses with the learned potential PET-MAD-S 1.6.0 and D3 (86 atoms): 1,558 s on 16 vCPUs (AMD EPYC).", "r²SCAN+rVV10 first steps from several poses in the DFT code, 3 runs (86 atoms): 689 to 2,689 s each on 8 vCPUs (Intel Xeon).", "r²SCAN+rVV10 relaxation, 6 runs (86 atoms): 754 to 4,238 s each on 8 vCPUs (AMD EPYC, Intel Xeon).", "r²SCAN+rVV10 single point, 3 runs (86 atoms): 673 to 2,106 s each on 8 vCPUs (AMD EPYC, Intel Xeon).", "run in the DFT code that needed more memory: 741 s on 8 vCPUs (AMD EPYC).", "r²SCAN+rVV10 single point (86 atoms): 625 s on 16 vCPUs (Intel Xeon).", "rev-vdW-DF2 and RPBE single points (86 atoms): 421 s on 8 vCPUs (AMD EPYC).", "run in the DFT code that needed more memory: 1,654 s on 16 vCPUs (Intel Xeon).", "HSE06 single point (86 atoms): 1,301 s on 32 vCPUs (Intel Xeon).", "r²SCAN+rVV10 single point (86 atoms): 330 s on 32 vCPUs (AMD EPYC)."]}